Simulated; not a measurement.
{"formula": "AlAs", "space_group": "F-43m", "property": "effective masses", "method": {"name": "r²SCAN without spin–orbit coupling or phonons, as the bare bands' conductivity masses, averaged over each edge's carriers at 300 K", "program": "The DFT code and BoltzTraP2 26.3.1", "known_error": "In our tests against HSE06 with spin–orbit coupling, r²SCAN's mean masses were 8% off for the electrons of 12 semiconductors and 13% off for the holes of nine, which were mostly too light."}, "notes": ["The distance to the next band is the least at one k-point, among the states within 0.1 eV of the edge.", "Spin–orbit coupling splits a degenerate valence top, and in our tests on nine cubic crystals made the holes' density-of-states mass 1.8 times lighter.", "The remaining notes are on the crystal's structure and ground state.", "The gap in r²SCAN is typically 20 to 30% too narrow, by our tests."], "structure": {"cell": {"a": 5.678}, "sites": [["Al", "4a", 0, 0, 0], ["As", "4c", 0.25, 0.25, 0.25]], "relaxed_in": "r²SCAN", "starting_structure": "a measured one from the Crystallography Open Database"}, "values": {"electron_mass_mₑ": 0.33, "electron_density_of_states_mass_mₑ": 0.77, "effective_density_of_conduction_states_at_300_K_per_cm3": 1.7e+19, "conduction_bottom_at": "X", "distance_to_the_next_conduction_band_eV": 0.88, "hole_mass_mₑ": 0.51, "hole_density_of_states_mass_mₑ": 2.0, "effective_density_of_valence_states_at_300_K_per_cm3": 7.2e+19, "valence_top_at": "Γ", "distance_to_the_next_valence_band_eV": 0.0}, "measured": ["Measured: electron mass 0.71 m_e (density-of-states, X minimum).", "Measured: electron mass 0.35 m_e (density-of-states, approximate).", "Measured: electron mass 0.71 m_e (zinc blende, density-of-states)."], "ground_state": {"method": "r²SCAN", "program": "dft", "energy_above_hull_meV_per_atom": 0, "magnetic_order": "none"}, "notes_on_the_results": {"notes": ["Three bands meet at the valence top."]}, "run_times": {"this_property": ["r²SCAN single point with band energies, 6 runs (2 atoms, 6×6×6 k-mesh): from 2 s (bands at 47 k-points) to 5 s (bands at 320 k-points) on 4 vCPUs (Intel Xeon), summing to 24 s.", "BoltzTraP2, band interpolation and Boltzmann transport (2 atoms, 4 bands, 630 irreducible k-points): 43 s on 4 vCPUs (AMD EPYC).", "Together these used 4.5 vCPU-minutes."]}}